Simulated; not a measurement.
{"formula": "Sc2Mg2InGa", "space_group": "P-6m2", "property": "plasma frequency and Fermi velocity", "method": {"name": "r²SCAN", "program": "The DFT code and BoltzTraP2 26.3.1", "known_error": "In our tests on 28 metals, its plasma frequencies missed the measured ones by 13% in the median and were mostly too high, most of all in the magnets Fe and FeSn, at 1.7 and 2.6 times the measured."}, "notes": ["BoltzTraP2 interpolated the bands from 352 irreducible k-points. The sums over the Fermi surface are at 300 K, without spin–orbit coupling. The plasma frequency is Drude's, unscreened. All electrons are taken to have one mean free path λ, which isn't calculated. Correlations that make electrons heavier are left out.", "These are the figures of the magnetic order that is given, and can change much with that order."], "caution": "The crystal's structure or ground state is in some doubt; see the notes after the results.", "structure": {"cell": {"a": 4.715, "c": 6.527}, "sites": [["Sc", "2g", 0, 0, 0.2449], ["Mg", "1c", "1/3", "2/3", 0], ["Mg", "1f", "2/3", "1/3", 0.5], ["In", "1d", "1/3", "2/3", 0.5], ["Ga", "1e", "2/3", "1/3", 0]], "relaxed_in": "r²SCAN", "starting_structure": "a calculated one from the Open Quantum Materials Database"}, "values": {"plasma_frequency_eV": 3.41, "rms_fermi_velocity_1e5_m_per_s": 3.78, "resistivity_times_mean_free_path_1e-16_ohm_m2": 18.3, "lowest_plasma_frequency_eV": 3.31, "highest_plasma_frequency_eV": 3.47, "resistivity_times_mean_free_path_along_best_axis_1e-16_ohm_m2": 17.4, "resistivity_times_mean_free_path_along_worst_axis_1e-16_ohm_m2": 18.7, "spin_polarisation_of_current_percent": -12}, "ground_state": {"method": "r²SCAN", "program": "dft", "energy_above_hull_meV_per_atom": 47, "magnetic_order": "ferromagnetic", "kind_of_order_is_decided_in_this_method": false}, "notes_on_the_results": {"notes": ["The plasma frequency is 3.47 eV in the ab plane and 3.31 along c, with a root mean square of 3.41.", "The resistivity times λ is 18.7 × 10⁻¹⁶ Ω m² in the ab plane and 17.4 along c, with a harmonic mean of 18.3.", "The mean plasma frequency is 2.26 eV for the majority spin and 2.56 eV for the minority spin, which add in squares. In these sums the two spins have 0.23 and 0.42 states per eV and atom, with root-mean-square velocities of 4.18 and 3.54 × 10⁵ m/s. With one relaxation time, the current's spin polarisation is 12%, in favour of the minority spin.", "The remaining notes are on the crystal's structure and ground state.", "The magnetic order is undecided, since the lowest states are too close to rank with confidence. DFT often gives a metal weak moments that the real one lacks, so this one's may not be real."]}, "run_times": {"this_property": ["r²SCAN single point with band energies (6 atoms, 968 k-points, bands at 56 k-points, spin-polarised): 38 s on 4 vCPUs (AMD EPYC).", "r²SCAN single point with band energies, 4 runs (6 atoms, 968 k-points, spin-polarised): from 15 s (bands at 144 k-points) to 23 s (bands at 320 k-points) on 16 vCPUs (AMD EPYC), summing to 73 s.", "BoltzTraP2, band interpolation and Boltzmann transport, 3 runs (6 atoms, 10 bands): from 6 s (56 irreducible k-points) to 7 s (352 irreducible k-points) on 4 vCPUs (AMD EPYC), summing to 19 s.", "Together these used 23 vCPU-minutes."]}}